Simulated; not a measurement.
{"formula": "YCu2Au4Al", "space_group": "R-3m", "property": "optical response and colour of a metal", "method": {"name": "r²SCAN", "program": "dft", "known_error": "In our tests on 21 metals, its reflectance near 633 nm missed the measured one by 4 percentage points in the median, but by 19 to 28 in copper, TiN and AuAl₂, and in an earlier test by 38 in VN."}, "notes": ["The spectrum is that of independent particles, without local fields or spin–orbit coupling. The free electrons' damping isn't calculated, but taken as 0.1 eV. The transitions between bands are smeared by 0.1 eV, and their lifetimes, which would smooth peaks and dips, are left out.", "A reflectance is a flat surface's at normal incidence, and the colour is that of its mirror reflection in daylight. They and ε are means over polarisations. The film is free-standing and has that mean ε, and the sunlight is AM1.5G. The sphere is far smaller than the wavelength, and a value for a range is a mean over photon energy. The dip is the lowest clear local minimum from 390 to 750 nm, and its place is only rough.", "r²SCAN puts the filled d bands of Cu and Au too high, so any transitions from them begin too low, in a true metal by some tenths of an eV.", "The lowest plasmon is taken as the first energy at which ε₁ rises through zero with an ε₂ under 2, or under 5 if that zero is sharp. The strongest peak of energy loss can lie far higher. Over 8 eV ε₁ often grazes zero, so the plasmon can be many eV wide, and another zero could have counted. Its energy hasn't been tested against measurement."], "structure": {"cell": {"a": 4.392, "c": 25.011}, "sites": [["Y", "3a", 0, 0, 0], ["Cu", "6c", 0, 0, 0.242], ["Au", "6c", 0, 0, 0.1306], ["Au", "6c", 0, 0, 0.3964], ["Al", "3b", 0, 0, 0.5]], "relaxed_in": "r²SCAN", "starting_structure": "a calculated one from the Alexandria database"}, "values": {"unscreened_plasma_energy_of_free_electrons_eV": 5.9, "least_unscreened_plasma_energy_over_polarisations_eV": 4.88, "polarisation_of_plasmon_and_onset": "across c", "lowest_plasmon_eV": 12.27, "interband_onset_eV": null, "reflectance_percent": {"450 nm": 53, "550 nm": 60, "633 nm": 76, "650 nm": 77}, "permittivity_at_633_nm": {"ε1": -14, "ε2": 11}, "dip_in_reflectance": {"wavelength_nm": 510, "reflectance_percent": 50}, "interband_ε2": {"0.5 eV": 90, "0.75 eV": 68, "1 eV": 40, "1.25 eV": 31, "1.5 eV": 21, "2 eV": 10, "3 eV": 9.9, "5 eV": 5.2}, "plasmonic_quality_−ε1/ε2_at_633_nm": 1.3, "colour_CIELAB": {"L*": 83, "a*": 11, "b*": 9, "C*": 15}, "sunlight_absorbed_by_an_opaque_piece_percent": 28, "daylight_through_a_10_nm_film_percent": 39, "width_of_hyperbolic_range_eV": 0.0, "absorption_of_a_small_sphere_in_water_um2_per_um3": {"400 to 700 nm": 22, "700 to 1350 nm": 2.9}, "mean_interband_ε2_from_800_to_2500_nm": 48}, "ground_state": {"method": "r²SCAN", "program": "dft", "energy_above_hull_meV_per_atom": 104, "magnetic_order": "none"}, "notes_on_the_results": {"notes": ["The free electrons' plasma energy is 5.90 eV (6.3 across c and 4.9 along c). The plasmon is given for light polarised across c, where the crystal conducts best. That polarisation's ε₁ first rises through zero at 7.88 eV, but with an ε₂ of 3.1 that is too damped to count as a plasmon. With such a loss a zero counts only if its width is under a fifth of its energy, and this one's width is 5.43 eV. The lowest zero that is sharp, or has little loss, is the plasmon at 12.27 eV.", "Up to 8 eV, the mean ε₂ of the transitions between bands has local peaks of 11 at 3.2 eV and 5.8 at 5.4 eV. For light polarised across c, the ε₂ of the transitions between bands is already over 1 at 0.3 eV, the lowest energy that is looked at, so no onset is given. A clear window, in which it stays under 1 just above the plasmon, is looked for only where the plasmon lies under 5 eV.", "At 633 nm, depending on the polarisation, it reflects 77% across c and 74% along c, a contrast of 3 points.", "Between 0.5 and 5 eV, a small sphere of it in water absorbs with its most prominent peak at 4.40 eV, where its cross-section for each volume is 85 μm² per μm³ and ε is −2.2 + 5.0i for the polarisation that absorbs most. The sphere's plasmon needs ε₁ near −3.5 and a small ε₂.", "From 4.63 eV to 5.41 eV, ε₁ is negative for one polarisation and positive for another, and that is the widest of several such stretches. But to count as hyperbolic it has to be larger in size than ε₂ in both, and no such range is 0.05 eV wide. Within that stretch it comes nearest at 5.24 eV, where ε is −0.79 + 5.4i across c and 1.2 + 6.1i along c."]}, "run_times": {"this_property": ["r²SCAN single point with independent-particle optics (8 atoms, 500 k-points, 113 bands, k·p interpolation between the k-points): 75 s on 4 vCPUs (Intel Xeon)."]}}